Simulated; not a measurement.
{"formula": "Ba4PbZr3O12", "space_group": "Im-3m", "property": "electric field gradients and quadrupole couplings", "method": {"name": "r²SCAN", "program": "dft", "known_error": "In our tests on 74 crystals, 83 quadrupole couplings of various elements lay typically 10% from the measured ones, and within 25% four times in five, though small ones can be far off."}, "notes": ["The gradients are for atoms at rest. Vzz is the tensor's principal value of largest size. A coupling is the size of eQVzz/h, for the isotope's tabulated quadrupole moment Q (Stone, IAEA, INDC(NDS)-0833, 2021). A site's number counts its element's sites in the structure's order.", "Spin–orbit coupling is left out, which can move the gradients at and beside Pb. In our tests it moved some heavy elements' by next to nothing, and Bi's in Bi₂Se₃ by over half.", "The remaining notes are on the crystal's structure and ground state.", "The gap in r²SCAN is typically 20 to 30% too narrow, by our tests."], "structure": {"cell": {"a": 8.445}, "sites": [["Ba", "8c", 0.25, 0.25, 0.25], ["Pb", "2a", 0, 0, 0], ["Zr", "6b", 0, 0.5, 0.5], ["O", "12d", 0.25, 0, 0.5], ["O", "12e", 0.2546, 0, 0]], "relaxed_in": "r²SCAN", "starting_structure": "a calculated one from the Alexandria database"}, "values": {"sites": {"Ba": {"Vzz_1e21_V_per_m2": 1.59, "asymmetry": 0.0, "isotope": "137Ba", "quadrupole_coupling_size_MHz": 9.09, "highest_NQR_line_MHz": 4.54}, "Pb": {"Vzz_1e21_V_per_m2": 0.0}, "Zr": {"Vzz_1e21_V_per_m2": 0.92, "asymmetry": 0.0, "isotope": "91Zr", "quadrupole_coupling_size_MHz": 3.9, "highest_NQR_line_MHz": 1.17}, "O1": {"Vzz_1e21_V_per_m2": -0.89, "asymmetry": 0.0, "Vzz_axis": "along ⟨100⟩ (towards a neighbouring Zr)", "isotope": "17O", "quadrupole_coupling_size_MHz": 0.55, "highest_NQR_line_MHz": 0.165}, "O2": {"Vzz_1e21_V_per_m2": 5.73, "asymmetry": 0.0, "Vzz_axis": "along ⟨100⟩ (along its bonds to Pb and Zr)", "isotope": "17O", "quadrupole_coupling_size_MHz": 3.55, "highest_NQR_line_MHz": 1.06}}}, "ground_state": {"method": "r²SCAN", "program": "dft", "energy_above_hull_meV_per_atom": 1, "magnetic_order": "none"}, "notes_on_the_results": {"notes": ["By Löwdin's projections, O1's p orbital along the axis of Vzz holds 1.66 electrons, and the two across it 1.67 each on average; O2's p orbital along the axis of Vzz holds 1.55 electrons, and the two across it 1.72 each on average. These counts move charge from anions to cations, so they compare only between sites with like neighbours, and to about 0.03 electron. In our tests an imbalance of under 0.2 electron followed the gradient poorly."]}, "run_times": {"this_property": ["r²SCAN single point with electric field gradients (20 atoms, 5×5×5 k-mesh): 18 s on 4 vCPUs (Intel Xeon).", "r²SCAN single point (20 atoms, 5×5×5 k-mesh): 20 s on 4 vCPUs (Intel Xeon).", "Together these used 2.5 vCPU-minutes."]}}